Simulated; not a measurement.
{"formula": "La3AgSnS7", "space_group": "P6_3", "property": "piezoelectric response", "method": {"name": "r²SCAN, from the Berry phases and stresses of strained cells, the Born charges and the vibrations at Γ, at 0 K", "program": "dft", "known_error": "In our tests of r²SCAN on three crystals like wurtzite, d₃₃ was 2 to 20% from the measured one, and a soft crystal's coefficients, or those whose electrons' and atoms' parts largely cancel, can be much further off."}, "notes": ["The coefficients are the independent ones of one domain, in Voigt's notation, with x along a and y in the plane of a and b. e is for a held strain, and d for a free crystal.", "The values leave out spin–orbit coupling.", "The remaining notes are on the crystal's structure and ground state.", "r²SCAN puts Cu's and Ag's filled d levels too high, so such a compound's gap is typically 0.6 to 1.1 eV too narrow, and can close."], "structure": {"cell": {"a": 10.486, "c": 6.049}, "sites": [["Ag", "2a", 0, 0, 0], ["La", "6c", 0.1311, 0.359, 0.0654], ["Sn", "2b", "1/3", "2/3", 0.6435], ["S", "2b", "1/3", "2/3", 0.2541], ["S", "6c", 0.0953, 0.5788, 0.8108], ["S", "6c", 0.1003, 0.2664, 0.5392]], "relaxed_in": "r²SCAN", "starting_structure": "a calculated one from the Materials Project"}, "values": {"largest_longitudinal_e_C_per_m2": 1.13, "largest_longitudinal_d_pC_per_N": 29.8, "largest_shear_d_pC_per_N": 33.9, "size_of_hydrostatic_d_pC_per_N": 3.6, "largest_longitudinal_g_mV_m_per_N": 146, "largest_thickness_coupling_k2_percent": 8.9, "largest_shear_thickness_coupling_k2_percent": 10.6, "largest_clamped_film_e31f_C_per_m2": 1.02, "largest_harvesting_figure_GPa": 5.9, "e_C_per_m2": {"e14": -0.07, "e15": -0.13, "e31": -0.34, "e33": 1.13}, "d_pC_per_N": {"d14": -2.2, "d15": -4.0, "d31": -13.1, "d33": 29.8}, "elastic_constants_GPa": {"C11": 103, "C12": 33.9, "C13": 48.6, "C33": 80.5, "C44": 33.6}}, "ground_state": {"method": "r²SCAN", "program": "dft", "energy_above_hull_meV_per_atom": 0, "magnetic_order": "none"}, "notes_on_the_results": {"notes": ["The longitudinal e is largest in size along c, at +1.13 C/m². Of that, +0.11 comes from the electrons with the atoms held, and +1.02 from the atoms' shifts, to which the vibration at 141 cm⁻¹ (51% S and 47% La, by kinetic energy) gives +0.65.", "A plate's most nearly longitudinal thickness vibration has a coupling k² of up to 8.9%, with the plate's normal along c. Along it, the static permittivity with the cell held is 18.3, and the stiffness against stretching is 80 GPa. A shear thickness vibration's k² is up to 10.6%, with the normal along any direction 34° from c. Its motion is along (x, y, z) = (0.77, −0.02, −0.64) if the normal lies between x and z, with an e of 0.64 C/m² in size and a stiffness at zero field of 22.1 GPa. The static permittivity along that normal is 17.5.", "In a film that its substrate holds in the plane, the transverse coefficient e₃₁,f, which is the charge on its faces for a stretch in the plane, is up to 1.02 C/m² in size, with the film's normal along c. With that normal, e₃₁,f is −1.02 C/m² for any stretch in the plane. Of the −1.02, −0.08 comes from the electrons with the atoms held, and −0.94 from the atoms' shifts. The harvesting figure e₃₁,f²/ε is up to 5.9 GPa, with the normal along c, where the film's relative permittivity is 20.1.", "In size, the largest longitudinal d is 29.8 pC/N, along c. The largest voltage coefficient g of a plate with electrodes on its faces, which is d over the free crystal's permittivity, both along its normal, is 146 mV m/N, along c. The largest shear coefficient of any cut is 33.9 pC/N in size, with the field along any direction 34° from c, and the shear in a plane that contains the field. The hydrostatic coefficient, which is the polarisation that an equal pressure on all sides gives, is 3.6 pC/N in size. For a field along the polar axis, in whichever sense gives the larger result, the least of the three principal strain coefficients is −13.1 pC/N."]}, "run_times": {"this_property": ["r²SCAN DFPT Γ-point phonons, permittivity and Born charges with their ground state (24 atoms, 45 k-points, further k-points of its own for the field's response): 3.5 min on 16 vCPUs (AMD EPYC).", "r²SCAN single point with Berry-phase polarisation, 3 runs (24 atoms, 36 k-points): 2.2 to 2.3 min each on 4 vCPUs (AMD EPYC), summing to 6.7 min.", "r²SCAN single point with Berry-phase polarisation, 2 runs (24 atoms, 36 k-points): 89 to 99 s each on 16 vCPUs (AMD EPYC).", "Together these used 2.2 vCPU-hours."]}}